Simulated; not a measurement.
{"material": "amorphous Sb₂₃Te₇₇", "family": "selector and phase-change alloys", "design": {"base": "Te", "second": "Sb", "second_percent": 23, "third": null, "third_percent": 0, "fourth": null, "fourth_percent": 0}, "nominal_atomic_percent": {"Sb": 23.0, "Te": 77.0}, "method": "A learned potential (a NEP) cooled 6 melts of about 101 atoms (starting temperature 1200 K) at 0.7 to 2.1 K/ps, under 0.3 GPa, and another, PET-MAD, annealed them. r²SCAN+rVV10 then relaxed each glass's atoms and volume at 0 K. The melts were cooled under a load, which was chosen to bring six trial glasses near their measured densities. So fast a quench leaves more disorder than a real glass has, and the composition may really crystallise or unmix. VASP then calculated the cells in r²SCAN+rVV10 at one k-point, without spin. A cell counts as relaxed if no force is over 0.15 eV/Å. A learned potential proposes how the ions follow a strain or a field, and directions in which it slides are pinned. That can leave one cell's modulus a fifth too high. The moduli are Voigt's averages, an upper bound. Neighbours are counted within 0.4 Å of the sum of their covalent radii but not across four-membered rings, and their means are over the atoms. The mean bond length averages each kind of bond's median. The formation energy is from the elements' crystals and molecules, whose runs had their own cutoff and k-meshes, with no correction. The electrons' responses are plain r²SCAN's. The spectrum is of independent electrons on a finer mesh, with the empty bands raised by HSE06's shift. Tauc's line is fitted where α is 100,000 to 400,000 per cm. The index is at 1550 nm, from that spectrum alone. The index leaves out the defects' absorption, below the Tauc gap or under 0.25 eV in r²SCAN. A nearly gapless cell's index can be a fifth from the others'.", "check_against_measurements": {"summary": "Against measurements on chalcogenide films and glasses, this method's mean error, and its root-mean-square error in a change, were: density 3% low and 4% (32 cases, and 1 with no value); Young's modulus 14% low and 20% (32 cases); index 7% high and 11% (18 cases); dielectric constant κ 4% high and 24% (8 cases, and 2 with no value); Tauc gap 22% low and 29% (27 cases). Over amorphous materials of all sorts, they were 1% high and 2% for 50 bond lengths, and 1% high and 13% for 53 coordination numbers. Between like materials the Tauc gap did no better than predicting no change. There were too few cases to judge dielectric constant κ. No formation energy or thermal conductivity was compared.", "properties": {"density": {"bar": "met", "least_change_taken_as_resolved": "10%"}, "Young's modulus": {"bar": "missed, with an error in a change of 20%, against a bar of 13% and 44% for predicting no change", "least_change_taken_as_resolved": "22%"}, "refractive index": {"bar": "missed, with an error in a change of 11%, against a bar of 3.5% and 22% for predicting no change", "least_change_taken_as_resolved": "13%"}, "mean bond length": {"bar": "missed, with an error in a change of 2.7% among films, against a bar of 2% and 22% for predicting no change", "least_change_taken_as_resolved": "4%"}, "mean coordination number": {"bar": "missed, with an error in a change of 13% (15% among films), against a bar of 10% and 69% for predicting no change", "least_change_taken_as_resolved": "17%"}}, "failed": {"Tauc gap, between like materials": "an error in a change of 29%, against a bar of 9% and 24% for predicting no change"}}, "remarks": ["Tauc's line is fitted to the cells' mean r²SCAN spectrum of independent electrons, raised by that much, where α is 100,000 to 400,000 cm⁻¹."], "caution": "Some of these results are doubtful; see the notes after them.", "density_g_per_cm3": {"mean": 5.894, "standard_error": 0.032, "cells": 5}, "youngs_modulus_gpa": {"mean": 21.786, "standard_error": 0.706, "cells": 5}, "refractive_index": {"mean": 5.129, "standard_error": 0.138, "cells": 4}, "tauc_gap_ev": {"mean": 0.393, "standard_error": 0.225, "cells": 4}, "mean_coordination": {"mean": 2.569, "standard_error": 0.035, "cells": 5}, "mean_bond_length_angstrom": {"mean": 2.914, "standard_error": 0.009, "cells": 5}, "formation_energy_ev_per_atom": {"mean": 0.043, "standard_error": 0.002, "cells": 5}, "reuss_lower_bound_on_youngs_modulus_gpa": 18.561, "neighbours": {"Sb": {"Te": {"number": 3.414, "median_distance_angstrom": 2.935}}, "Te": {"Sb": {"number": 1.023, "median_distance_angstrom": 2.935}, "Te": {"number": 1.287, "median_distance_angstrom": 2.88}}}, "spectrum": {"note": "Near and below the gap it includes the defect states that so fast a quench leaves.", "photon_energy_ev": [0.4, 0.9, 1.4, 1.9, 2.4, 2.9, 3.4], "epsilon_2": [27.586, 12.498, 19.729, 25.269, 25.38, 20.892, 15.48]}, "notes_on_the_results": {"remarks": ["3 of the 6 melts showed Bragg peaks at first, and ended amorphous only when cooled again, faster.", "1 of the 6 melts ended with crystallites or stacked layers, and is left out.", "Cell 1 gave no response to a field. Its gap in r²SCAN is under 0.25 eV, which is too narrow for a finite field.", "Cell 2 gave no response to a field. Its gap in r²SCAN is under 0.25 eV, which is too narrow for a finite field.", "Cell 3 gave no response to a field. Its gap in r²SCAN is under 0.25 eV, which is too narrow for a finite field.", "Cell 4 gave no response to a field. Its gap in r²SCAN is under 0.25 eV, which is too narrow for a finite field.", "HSE06's highest filled and lowest empty levels at Γ, which may be a defect's, lie 0.32, 0.39, 0.24, 0.27 eV apart in the cells. It puts the six levels on each side of the gap 0.22 eV further apart, on average, than r²SCAN does.", "The cells' own indices are 5.485, 4.930, 4.901, 5.187, and those cells' mean density is 5.877 g/cm³.", "These cells' mean spectrum absorbs at the index's wavelength (α is about 100,000 cm⁻¹), so that figure is the real part."]}, "run_times": ["melt and quench on a learned NEP in LAMMPS, and an anneal on PET-MAD-S 1.6, 6 runs (97 to 103 atoms): 736 to 1,115 s each on 4 vCPUs (AMD EPYC, Intel Xeon).", "r²SCAN+rVV10 relaxation in VASP, 5 runs (97 to 103 atoms): 1,164 to 1,839 s each on 16 vCPUs (AMD EPYC, Intel Xeon).", "a step, with no result, 4 runs: 85 to 162 s each on 16 vCPUs (AMD EPYC, Intel Xeon).", "r²SCAN+rVV10 elastic constants in VASP, 5 runs (97 to 103 atoms): 1,075 to 1,729 s each on 16 vCPUs (AMD EPYC, Intel Xeon).", "HSE06 levels in VASP, 4 runs (97 to 103 atoms): 198 to 312 s each on 16 vCPUs (AMD EPYC, Intel Xeon).", "r²SCAN optical spectrum in VASP, 4 runs (97 to 103 atoms): 536 to 1,125 s each on 16 vCPUs (AMD EPYC, Intel Xeon)."]}